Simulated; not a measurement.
{"material": "6 layers of BN, stacked as Ab Bc Ca Ab Bc Ca", "series": ["6 layers of BN: the stacking changes", "BN in rhombohedral (ABC) stacking: the number of layers changes"], "method": "Plane-wave PAW DFT in VASP, with static nuclei and a dipole correction, for a free-standing stack. It's relaxed in r²SCAN+rVV10 at 550 eV and 15×15 k-points, and again in each of rev-vdW-DF2, optB86b-vdW and LDA, on that method's own lattice. The lattice is the lone layer's. HSE06-D3(BJ) gives single points on the r²SCAN+rVV10 structures, at 450 eV and 9×9 k-points. Levels are generalised Kohn–Sham ones, on the mesh and the lines of symmetry, or for HSE06 on its mesh and at the main method's edges and valleys. Spin–orbit coupling is left out unless it's named, and starts with spin were tried in r²SCAN+rVV10. Each layer's type of structure is assumed, and it may never have been made in that form. The stacking is chosen, and keeps its threefold symmetry. It needn't be the lowest. The FFT grids are set by hand, so that compared runs share them, and VASP warns wherever one is under its accurate size.", "definitions": "A stacking's letters are its planes' sites from the bottom, with capitals for the anions and a space between layers. Two layers are parallel if the sites run the same way from the first plane of each to its second. The binding energy is against the layers alone on the same lattice, per area of one interface, and a spacing is between the facing planes of atoms. The potential's step is the electrostatic potential in the vacuum above less that below, and so is positive where the dipole points up. An electron's vacuum level is that much higher below than above. The polarisation is the dipole per area, which is ε₀ times the step. The moved electrons are those that cross the middle of a gap as the layers are put together.", "known_errors": ["Against measurements, r²SCAN+rVV10's mean absolute error, as a share of their mean, is 16% for the steps of BN's and four dichalcogenides' parallel stacks of 2 to 6 layers (chiefly Wang et al., arXiv:2108.07659, and Cao et al., arXiv:2407.20303; 14 values, mostly too low; 18% in changes between like cases, with 13 of 16 the right way; mark met); 0.3% for hexagonal layers' lattice constants, against their bulk crystals' (11 values, mostly too high; 2.2% in changes between like cases, with 53 of 53 the right way; mark met); 1.6% for the distances between layers' middles, against their bulk crystals' (13 values, mostly too high; 3.4% in changes between like cases, with 67 of 67 the right way; mark met). The marks are our own, and were set beforehand.", "r²SCAN+rVV10's steps are 10% off measured ones in bilayers and 20% in thicker stacks, for BN and dichalcogenides. It puts MoS₂'s above those of WS₂, MoSe₂ and WSe₂, where the one study of all four puts it lowest.", "The LDA has no long-range dispersion. Its binding energies in an early sample of bilayers differ from r²SCAN+rVV10's by 34% (144 cases, mostly below, and 50% at worst).", "Band edges and gaps weren't checked against measurements. These methods' gaps, HSE06's included, are usually under a free layer's quasiparticle gap."], "layers": [{"layer": "BN", "structure": "a flat honeycomb", "r²SCAN+rVV10": {"own_lattice_constant_A": 2.498, "strain_percent": 0.0, "size_of_its_own_step_V": 0.0}}], "each_layer_against_the_one_below": ["parallel", "parallel", "parallel", "parallel", "parallel"], "lattice_constant_A": {"r²SCAN+rVV10": 2.498, "rev-vdW-DF2": 2.509, "optB86b-vdW": 2.51, "LDA": 2.489}, "binding_energy_meV_per_A2": {"r²SCAN+rVV10": 21.69, "LDA": 10.26}, "spacings_from_the_bottom_A": {"r²SCAN+rVV10": [3.277, 3.263, 3.261, 3.263, 3.277], "rev-vdW-DF2": [3.272, 3.261, 3.26, 3.261, 3.272], "optB86b-vdW": [3.258, 3.25, 3.249, 3.25, 3.258], "LDA": [3.228, 3.233, 3.233, 3.233, 3.228]}, "potential's_step_mV": {"r²SCAN+rVV10": 613.4, "rev-vdW-DF2": 699.8, "optB86b-vdW": 723.5, "LDA": 742.0, "HSE06-D3(BJ)": 582.1}, "methods_agree_on_its_sign": "yes", "polarisation_pC_per_m": {"r²SCAN+rVV10": 5.431, "rev-vdW-DF2": 6.196, "optB86b-vdW": 6.406, "LDA": 6.57, "HSE06-D3(BJ)": 5.154}, "rise_of_the_mean_potential_at_the_atoms_from_each_layer_to_the_next_mV": {"r²SCAN+rVV10": [143.3, 126.5, 125.0, 122.0, 93.8], "rev-vdW-DF2": [163.0, 143.3, 141.8, 140.0, 107.9], "rev-vdW-DF2 with spin–orbit coupling": [163.0, 143.3, 141.8, 140.0, 107.9], "optB86b-vdW": [163.2, 147.4, 146.3, 144.9, 117.8], "LDA": [163.3, 147.8, 147.8, 147.8, 131.4], "HSE06": [134.6, 119.5, 118.2, 116.9, 90.6]}, "electrons_moved_up_across_each_gap_1e12_per_cm2": {"r²SCAN+rVV10": [-3.27, -3.22, -3.23, -3.2, -2.95]}, "gap_eV": {"r²SCAN+rVV10": 4.408, "rev-vdW-DF2": 3.732, "rev-vdW-DF2 with spin–orbit coupling": 3.732, "optB86b-vdW": 3.729, "LDA": 3.586, "HSE06": 5.167}, "valence_and_conduction_edges_against_the_vacuum_above_eV": {"r²SCAN+rVV10": [-5.48, -1.073], "rev-vdW-DF2": [-5.339, -1.607], "rev-vdW-DF2 with spin–orbit coupling": [-5.339, -1.607], "optB86b-vdW": [-5.284, -1.556], "LDA": [-5.395, -1.809], "HSE06": [-6.043, -0.876]}, "their_places": {"r²SCAN+rVV10": ["K, with 100%, 0%, 0%, 0%, 0% and 0% on the layers from the bottom", "M, with 0%, 2%, 9%, 24%, 38% and 26% on the layers from the bottom"], "rev-vdW-DF2 with spin–orbit coupling": ["K, with 100%, 0%, 0%, 0%, 0% and 0% on the layers from the bottom", "M, with 0%, 1%, 7%, 21%, 39% and 32% on the layers from the bottom"], "HSE06": ["K, with 100%, 0%, 0%, 0%, 0% and 0% on the layers from the bottom", "M, with 0%, 2%, 10%, 24%, 37% and 26% on the layers from the bottom"]}, "r²SCAN+rVV10_structure": {"cell_A": [[2.1632, -1.2489, 0.0], [2.1632, 1.2489, 0.0], [0.0, 0.0, 30.0]], "fractional_positions": {"N": "0.0000 0.0000 0.2276; 0.3333 0.3333 0.3369; 0.6667 0.6667 0.4456; 0.0000 0.0000 0.5543; 0.3333 0.3333 0.6631; 0.6667 0.6667 0.7724", "B": "0.3333 0.3333 0.2277; 0.6667 0.6667 0.3369; 0.0000 0.0000 0.4457; 0.3333 0.3333 0.5544; 0.6667 0.6667 0.6631; 0.0000 0.0000 0.7723"}}, "run_times": ["r²SCAN+rVV10 relaxation in VASP, 3 runs (2 atoms): 38 to 73 s each on 8 vCPUs (AMD EPYC).", "r²SCAN+rVV10 relaxation in VASP (12 atoms): 765 s on 16 vCPUs (AMD EPYC).", "r²SCAN+rVV10 single point and bands in VASP (12 atoms): 155 s on 32 vCPUs (AMD EPYC).", "rev-vdW-DF2 relaxation in VASP, 2 runs (2 atoms): 42 to 56 s each on 8 vCPUs (AMD EPYC).", "rev-vdW-DF2 relaxation in VASP (12 atoms): 475 s on 16 vCPUs (AMD EPYC).", "rev-vdW-DF2 single point and bands in VASP (12 atoms): 151 s on 16 vCPUs (Intel Xeon).", "rev-vdW-DF2 single point and bands with spin–orbit coupling in VASP (12 atoms): 545 s on 32 vCPUs (AMD EPYC).", "optB86b-vdW relaxation in VASP, 2 runs (2 atoms): 42 to 58 s each on 8 vCPUs (AMD EPYC).", "optB86b-vdW relaxation in VASP (12 atoms): 416 s on 16 vCPUs (AMD EPYC).", "optB86b-vdW single point and bands in VASP (12 atoms): 112 s on 16 vCPUs (AMD EPYC).", "LDA relaxation in VASP, 2 runs (2 atoms): 17 to 36 s each on 8 vCPUs (AMD EPYC).", "LDA relaxation in VASP (12 atoms): 360 s on 16 vCPUs (AMD EPYC).", "LDA single point and bands in VASP (12 atoms): 68 s on 16 vCPUs (Intel Xeon).", "r²SCAN+rVV10 single points with spin in VASP (12 atoms): 685 s on 16 vCPUs (AMD EPYC).", "r²SCAN+rVV10 single points of the layers, together and alone, in VASP (12 atoms): 501 s on 16 vCPUs (Intel Xeon).", "HSE06-D3(BJ) single point in VASP (12 atoms): 496 s on 32 vCPUs (AMD EPYC)."]}